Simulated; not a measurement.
{"conductor": "WC (WC type)", "boundary": "(32-53) twin boundary", "disorientation_deg": 77, "series": ["The resistance of grain boundaries in WC (WC type): twins by 180° about the boundary's normal", "The resistance of the (32-53) twin boundary in WC type conductors"], "method": "Landauer transmission at zero bias between two semi-infinite perfect crystals, from plane-wave PAW DFT in our DFT code, in r²SCAN, PBEsol, LAK (the meta-GGA of Lebeda, Aschebrock and Kümmel) and PBEsol+SOC (with spin–orbit coupling), all on one structure. The junction's potential comes from a slab of 276 atoms, with about 25 Å or more of each crystal, k-points that span 57 Å or more, Fermi–Dirac occupations at 300 K and no search for lower electronic states. Each crystal's potential comes from a bulk run of its own. The plane waves fade out smoothly around 390 eV in r²SCAN, 390 eV in PBEsol, 570 eV in LAK and 390 eV in PBEsol+SOC. The conductance per area, G, is averaged over the electrons' energies at 300 K, with the atoms at rest, and is summed over 1,109 inequivalent k-points in r²SCAN, which the program refined. With G₁ and G₂ the perfect crystals' ballistic conductances, the specific resistance is 1/G − (1/G₁ + 1/G₂)/2, a formula that takes the arriving electrons' directions to be randomised. 1 fΩ m² is 10⁻¹⁵ Ω m². In r²SCAN, PBEsol, LAK and PBEsol+SOC we left out the program's second self-consistent run, at 300 K and on refined k-points.", "structure_found_by": "The clean boundary is flat, ordered and at 0 K. 1,377 trials on interatomic potentials, ranked by the learned potential PET-MAD, proposed its forms, at the crystal's own composition. r²SCAN relaxed the best in a periodic bicrystal, whose boundaries are about 12 Å apart, and this is the lowest that ended soundly, or the simplest that ties with it. It was then set between two perfect crystals at r²SCAN's lattice, which were held at the offset of that bicrystal's grains, and r²SCAN relaxed the 18 Å between them again, in a slab with about 7 Å or more of each.", "tests": "On 15 ordered grain boundaries in 11 conductors, 25 Å of each crystal in the slab changed the resistance by at most 0.5%. Relaxing a region about 10 Å thicker around each of those boundaries changed its resistance by at most 2%. As a second code, SIESTA with TBtrans repeated 200 of our smaller ordered boundaries in PBEsol, on the same structures and by the same formula. Of those, 95 had a guest, and 183 were drawn at random. It gave no result on 2 more. Our DFT code's whole resistance differed from SIESTA's by a median 1.3%, and by at most 20%.", "lab_check": "We found no usable measurement of the resistance of a boundary or fault in such a compound. On elemental metals' clean boundaries this method missed its lab check, as in earlier studies, since real polycrystals resisted up to several times as much.", "results": {"r²SCAN": {"specific_resistance_fOhm_m2": 6.92, "conductance_per_fOhm_m2": 0.09465, "perfect_crystal's_ballistic_conductance_per_fOhm_m2": 0.275, "percent_of_channels_reflected": 65.5, "program's_estimate_of_the_k_sum's_error_in_the_conductance_percent": 0.7}, "PBEsol": {"specific_resistance_fOhm_m2": 6.01, "conductance_per_fOhm_m2": 0.108, "perfect_crystal's_ballistic_conductance_per_fOhm_m2": 0.308, "percent_of_channels_reflected": 64.9, "program's_estimate_of_the_k_sum's_error_in_the_conductance_percent": 0.7}, "LAK": {"specific_resistance_fOhm_m2": 7.82, "conductance_per_fOhm_m2": 0.07938, "perfect_crystal's_ballistic_conductance_per_fOhm_m2": 0.209, "percent_of_channels_reflected": 62.1, "program's_estimate_of_the_k_sum's_error_in_the_conductance_percent": 0.7}, "PBEsol+SOC": {"specific_resistance_fOhm_m2": 6.1, "conductance_per_fOhm_m2": 0.1032, "perfect_crystal's_ballistic_conductance_per_fOhm_m2": 0.279, "percent_of_channels_reflected": 62.9, "program's_estimate_of_the_k_sum's_error_in_the_conductance_percent": 0.7}}, "range_across_methods_as_percent_of_their_mean": 27.0, "resistivity_that_one_such_boundary_across_a_line_every_10_nm_would_add_uOhm_cm": {"r²SCAN": 69.2, "PBEsol": 60.1, "LAK": 78.2, "PBEsol+SOC": 61.0}, "copper_calculated_likewise": {"boundary": "Σ5 (210)[001] symmetric tilt boundary", "specific_resistance_fOhm_m2": {"r²SCAN": 0.142, "PBEsol": 0.14, "LAK": 0.146}, "this_boundary's_over_that": {"r²SCAN": 49, "PBEsol": 43, "LAK": 54}}, "the_boundary": {"about": "In r²SCAN, for the clean boundary in the periodic bicrystal. A bond joins unlike atoms within 2.75 Å. An atom is disturbed if its neighbours lie, as a root mean square, over a tenth of the shortest bond from their places in either grain.", "lattice_constants_A": [2.913, 2.913, 2.836], "energy_J_m2": 3.97, "excess_volume_A3_per_A2": 0.29, "repeat's_area_A2": 42.2, "the_boundary's_plane_is": "no mirror or glide plane", "disturbed_atoms_per_nm2": 45.0, "net_bonds_missing_per_nm2": 16.6, "shortest_distances_A": {"bicrystal": {"C–C": 1.45, "C–W": 2.11, "W–W": 2.55}, "bulk": {"C–C": 2.84, "C–W": 2.2, "W–W": 2.84}}}, "its_electrons": {"method": "r²SCAN", "percent_reflected_at_0.15_eV_below_the_Fermi_level_at_it_and_0.15_eV_above": [66, 66, 56], "least_and_most_Bader_charge_e": {"between_the_crystals": {"C": [-1.5, -1.01], "W": [1.11, 1.56]}, "in_the_lower_crystal": {"W": 1.49, "C": -1.49}}}, "structure": {"repeat_in_the_plane_A": [[4.0651, 0.0, 0.0], [0.8258, 10.3844, 0.0]], "lower_crystal": {"fills_the_heights_below_A": 3.181, "vectors_A": [[4.0651, 0.0, 0.0], [0.8258, 10.3844, 0.0], [-0.9347, -3.9253, 0.4935]], "atoms_A": [["W", 0.606, 4.106, 5.937], ["C", -0.383, 4.635, 7.829]]}, "atoms_between_A": [["C", 1.487, 8.805, 3.388], ["W", 3.627, 2.964, 3.467], ["C", 0.554, 4.887, 3.881], ["W", 3.519, 9.416, 3.962], ["C", 3.68, 0.955, 4.368], ["W", 2.587, 5.502, 4.46], ["C", 3.575, 7.415, 4.878], ["W", 1.647, 1.567, 4.942], ["C", 2.64, 3.499, 5.353], ["W", 1.542, 8.025, 5.452], ["C", 2.523, 9.941, 5.851], ["W", 0.61, 4.115, 5.934], ["C", 1.601, 6.03, 6.365], ["W", 3.727, 0.167, 6.418], ["C", 0.655, 2.096, 6.816], ["W", 3.635, 6.647, 6.949], ["C", 4.618, 8.547, 7.358], ["W", 2.691, 2.718, 7.387], ["C", 3.695, 4.653, 7.825], ["W", 2.567, 9.161, 7.919], ["C", 2.725, 0.691, 8.295], ["W", 1.668, 5.27, 8.418], ["W", 0.695, 1.3, 8.841], ["C", 2.643, 7.161, 8.902], ["C", 1.718, 3.264, 9.221], ["W", 0.619, 7.776, 9.465], ["C", 1.536, 9.721, 9.754], ["W", 3.762, 3.856, 9.852], ["W", 3.519, 10.26, 10.347], ["C", 0.709, 5.779, 10.401], ["C", 3.761, 1.853, 10.642], ["W", 2.725, 6.364, 10.998], ["W", 1.771, 2.498, 11.196], ["C", 3.648, 8.301, 11.382], ["C", 2.88, 4.371, 11.734], ["W", 0.347, 0.681, 12.288], ["C", 4.351, 9.143, 12.325], ["W", 0.845, 4.755, 12.398], ["W", 2.322, 8.556, 13.058], ["C", 0.528, 2.682, 13.127], ["C", 1.409, 6.629, 13.427], ["W", 2.468, 2.162, 13.772], ["C", 1.431, 0.172, 14.053], ["W", 3.305, 5.994, 14.095], ["W", 4.266, 9.938, 14.617], ["C", 2.396, 4.121, 14.648], ["C", 3.27, 8.01, 14.957], ["W", 0.359, 3.515, 15.141], ["W", 1.248, 7.41, 15.541], ["C", 3.43, 1.547, 15.571], ["C", 4.322, 5.52, 16.002], ["W", 1.381, 0.945, 16.12], ["C", 1.196, 9.407, 16.49], ["W", 2.304, 4.894, 16.61], ["C", 1.32, 2.962, 17.022], ["W", 3.236, 8.805, 17.064], ["C", 2.245, 6.91, 17.47], ["W", 3.358, 2.348, 17.598], ["C", 2.36, 0.418, 17.995], ["W", 4.282, 6.288, 18.063], ["C", 3.298, 4.363, 18.487], ["W", 1.153, 10.197, 18.564], ["C", 4.224, 8.283, 18.967], ["W", 1.265, 3.748, 19.066], ["C", 0.274, 1.818, 19.475], ["W", 2.195, 7.672, 19.543], ["C", 1.207, 5.752, 19.96], ["W", 2.307, 1.207, 20.049], ["C", 2.14, 9.671, 20.457], ["W", 3.242, 5.139, 20.54], ["C", 2.252, 3.216, 20.953], ["W", 4.174, 9.06, 21.031]], "upper_crystal": {"fills_the_heights_above_A": 21.238, "vectors_A": [[-4.0651, 0.0, 0.0], [-0.8258, -10.3844, 0.0], [0.9347, 3.9253, 0.4935]], "atoms_A": [["W", 4.285, 6.279, 18.071], ["C", 5.274, 5.749, 19.963]]}}, "run_times": ["r²SCAN relaxation between two leads, in our DFT code (128 atoms): 147 s on 32 vCPUs (AMD EPYC).", "r²SCAN transmission in our DFT code (276 atoms): 424 s on one H100.", "PBEsol transmission in our DFT code (276 atoms): 374 s on one H100.", "LAK transmission in our DFT code (276 atoms): 546 s on one H100.", "transmission in our DFT code, with no result as it ran out of memory: 299 s on one H100.", "PBEsol+SOC transmission in our DFT code, in which at least one calculation stopped for want of memory: 477 s on 32 vCPUs (AMD EPYC).", "PBEsol+SOC transmission in our DFT code (276 atoms): 3,420 s on one H100."]}